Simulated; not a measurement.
{"formula": "Sr2RhIr", "space_group": "Cm", "property": "magnetic ground state among collinear orders", "method": {"name": "r²SCAN+rVV10", "program": "dft", "known_error": "On metals with no moment on V to Ni or in an f shell in our tests, it told rightly whether a magnet has a net moment or is an antiferromagnet in 4 of 7, gave moments to 7 of 18 that have no magnetic order, and made weak magnets' moments several times too large. Its competing phases and elements may have used any of our builds. Put on one zero, their energies agreed within 0.13 meV per atom in nine of ten, but about one magnetic run in fifty ended in another state."}, "notes": ["The moments are spins alone, and a site's is that within a sphere whose radius is about 0.4 of its atom's shortest bond.", "The values with spin–orbit coupling rest on a further run, with no atom moved and the spins started along c. All the others leave it out.", "The magnetic orders were compared without spin–orbit coupling, which is strong on Rh and Ir, and can change which is lowest.", "r²SCAN+rVV10 can give a metal moments that are too large, or that the real one lacks, and can choose the wrong order."], "caution": "Some of these results are doubtful; see the notes after them.", "structure": {"cell": {"a": 7.513, "b": 4.271, "c": 8.501, "beta": 106.82}, "sites": [["Sr", "2a", 0, 0, 0], ["Sr", "2a", 0.1623, 0, 0.4961], ["Rh", "2a", 0.4181, 0, 0.2477], ["Ir", "2a", 0.7441, 0, 0.2484]], "relaxed_in": "r²SCAN+rVV10", "starting_structure": "a calculated one from the Alexandria database"}, "values": {"magnetic_order": "antiferromagnetic", "kind_of_order_is_decided_in_this_method": false, "net_moment_μB_per_formula_unit": 0.0, "site_moments_μB": {"Rh": [0.62, -0.62], "Ir": [0.58, -0.58]}, "with_spin_orbit": {"sizes_of_spin_moments_μB": {"Rh": 0.59, "Ir": 0.54}}, "without_it_on_the_same_k_points": {"sizes_of_spin_moments_μB": {"Rh": 0.61, "Ir": 0.56}}, "list_of_orders": [{"order": "the ground state's order (spins opposed in none of the Ir–Rh pairs at 2.51 Å, none of the Rh–Rh pairs at 4.32 Å, none of the Ir–Rh pairs at 5.06 Å and all at 8.12 Å)", "energy_meV_per_magnetic_atom": -3.7}, {"order": "parallel spins", "energy_meV_per_magnetic_atom": 0}, {"order": "spins opposed in half of the Ir–Rh pairs at 2.51 Å, half of the Rh–Rh pairs at 4.32 Å, all of the Ir–Rh pairs at 5.06 Å and all at 8.12 Å (0.3 to 0.7 μB on Rh and 0.2 to 0.6 μB on Ir)", "energy_meV_per_magnetic_atom": 6.1}]}, "ground_state": {"method": "r²SCAN+rVV10", "program": "dft", "energy_above_hull_meV_per_atom": 59}, "notes_on_the_results": {"notes": ["By their coarse meshes of k-points, the list's energies can be several meV off.", "The crystal's structure is within 0.1 Å of space group R3m.", "The magnetic order is undecided, since the lowest states are too close to rank with confidence. One of them has a net moment of 1.3 μB per formula unit, and the values are for another. Spins are parallel out to 7.51 Å, and opposed in all of the Ir–Rh pairs at 8.14 Å and in all at 8.49 Å. The spins form alternating (001) layers, 8.1 Å apart.", "This is the lowest state found from 16 collinear starts. The list's distances and energies, per Rh or Ir atom, are from rougher runs with fewer k-points, on the structure relaxed from parallel spins. With the two compared states relaxed and with the full k-points, this state lies 3.4 meV per Rh or Ir atom below parallel spins. The list leaves out further states, from +22 up."]}}